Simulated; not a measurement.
{"formula": "Sc6PSe5", "space_group": "C2/m", "property": "Bader charges", "method": {"name": "r²SCAN, with Bader's analysis of the density", "program": "our DFT code", "known_error": "In our tests on over 100 crystals, our DFT code's and VASP's mean charges of an element differed by 0.01 e in the median, and by about 0.3 e at most, in perchlorates, where our DFT code's match a calculation with all the electrons."}, "notes": ["A Bader charge is not an oxidation state: in a salt it's usually smaller, and in an alloy it also counts how the atoms share the space.", "Our own script averages the atoms' charges, and gives any maximum of the density on a bond between two like atoms of a non-metal or metalloid to those atoms.", "Electrons between the atoms, as in an electride, count as an atom's unless the density has a maximum there."], "values": {"mean_charges_e": {"Sc": 1.6, "P": -2.23, "Se": -1.47}, "mean_basin_volumes_Å3": {"Sc": 11.4, "P": 27.5, "Se": 29.4}}, "structure": {"cell": {"a": 6.666, "b": 11.573, "c": 6.68, "beta": 109.43}, "sites": [["Sc", "4i", 0.229, 0, 0.7663], ["Sc", "8j", 0.2316, 0.1535, 0.2341], ["P", "2a", 0, 0, 0], ["Se", "2d", 0, 0.5, 0.5], ["Se", "4g", 0, 0.3336, 0], ["Se", "4h", 0, 0.1714, 0.5]], "relaxed_in": "r²SCAN", "starting_structure": "a calculated one from the Alexandria database"}, "ground_state": {"method": "r²SCAN", "program": "our DFT code", "energy_above_hull_meV_per_atom": 0, "magnetic_order": "none"}, "run_times": {"this_property": ["Our DFT code, r²SCAN single point with Bader charges (12 atoms, 420 k-points): 14 s on 16 vCPUs (AMD EPYC)."]}}